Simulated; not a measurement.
{"material": "Al0.67Sc0.33N with Ga on 8.33% of the cation sites, as a (0001) film at 0% biaxial strain", "series": ["Al0.67Sc0.33N with 4 X on cation sites, in a cell of 48 formula units, as a film at 0% strain: the element X changes", "Al0.67Sc0.33N with n Ga on cation sites, in a cell of 48 formula units, as a film at 0% strain: the number n changes", "Al0.67Sc0.33N with 4 Ga on cation sites, in a cell of 48 formula units, as a film: the strain changes"], "method": "Plane-wave PAW DFT in our DFT code, with static nuclei, in a neutral periodic cell of 48 formula units, Al28Sc16Ga4N48. Structures were searched with the learned potential PET-MAD, which also proposed the steps, and relaxed on r²SCAN+rVV10's forces at the k-point (¼, ¼, ¼). Values in r²SCAN, PBEsol and LDA are each relaxed again in that functional, on its own lattice, and HSE06's are single points on the r²SCAN+rVV10 structures. Energies, gaps and charges are taken on four k-points that include Γ, after a search for lower electronic states, which also tries spin in the main method, and in the others if the gap is narrow. A gap is between the last filled and the first empty level there, a defect's included. The smooth cutoff is centred at 570 eV, or 510 eV in HSE06. The film is a bulk cell with no surfaces, whose plane is held at this strain from the same composition's stress-free wurtzite phase (positive is tensile). Its height is free. The cations are in one fixed quasi-random arrangement. Coordinations are Hoppe's effective ones, with their weighted bond lengths. The dopants' and vacancies' sites aren't searched again in the reversed state, so it can differ in energy. Uniform reversal is a climbing elastic band on which the columns of atoms along c are held in step. The atoms are otherwise free. A barrier is its top over the starting state. That top wasn't tested for a second unstable direction, so a lower way may lie beside it. The polarisation is half the charge that a reversal moves along c, by Berry phases. Those phases, and the images' and the reversed state's energies, are at (¼, ¼, ¼). The steepest slope is the field along c at which the band's own path would run downhill throughout. Nothing is relaxed in a field, so it only estimates the intrinsic coercive field. Real films switch by nuclei and moving walls, at lower fields. The free path holds no atoms, and its barrier depends on the cell's size. It was searched with PET-MAD, on which its way between the saddles rests. The other methods have only the saddle that is highest in the main one.", "known_errors": ["The checks against measurements give mean differences, for r²SCAN+rVV10 unless another method is named. Our marks were set beforehand. A value's is in brackets, and changes between compositions or stresses have to be within 50% of their size, with 80% going the right way.", "The polarisation, against the remanent one of AlScN, AlBN, AlYN, AlGdN, GaScN and ZnMgO films: 7% off on 15 values (mark 10%); the changes are 37% off; 6 of 6 go the right way. This met our marks.", "The steepest slope of a uniform reversal's energy against its polarisation, in stress-free cells, against alloy films' coercive fields: 4.0 times as large on 9 values (mark 50%). This missed our marks. In clamped AlScN it's 6 times. Films switch by nuclei and moving walls.", "That slope's relative changes, against those of coercive fields: the changes are 39% off; 12 of 14 go the right way. This met our marks.", "Barriers have no measured values. Other dopants weren't checked, nor the effects of vacancies.", "VASP's r²SCAN+rVV10 differs by 1% on 6 barriers (of 228 meV per formula unit on average).", "In undoped crystals, on 24 barriers (of 409 meV per formula unit on average), the differences from the RPA are 3% for r²SCAN+rVV10, 4% for r²SCAN, 8% for PBEsol, 4% for LDA and 2% for HSE06.", "The free path is searched twice, the second time harder, and the lower sound one is kept. ", "Our DFT code warns that the Berry phases' mesh is coarse, but 2×2×4 k-points changed 7 polarisations by 0.2% at most.", "Another quasi-random arrangement of the dopants changed 12 uniform barriers by 4% on average, and 19 meV per formula unit at most."], "starting_state": {"r²SCAN+rVV10": {"a_A": 3.266, "c_A": 5.021, "c_over_a": 1.537, "mean_u": 0.3938, "least_and_most_buckling_of_a_column_A": [0.35, 0.63], "volume_per_cation_site_A3": 23.19, "by_element": {"Al": {"coordination": 4.0, "bond_A": 1.907, "bader_charge_e": 2.49}, "Sc": {"coordination": 4.0, "bond_A": 2.074, "bader_charge_e": 1.88}, "Ga": {"coordination": 4.0, "bond_A": 1.959, "bader_charge_e": 1.63}, "N": {"coordination": 3.8, "bond_A": 1.951, "bader_charge_e": -2.22}}, "mean_stress_in_the_plane_GPa": 0.0}, "gap_eV": {"r²SCAN+rVV10": 3.71, "HSE06": 4.58}}, "uniform_reversal": {"by the layered hexagonal structure": {"motion": "Each buckled layer flattens, and buckles the other way.", "barrier_meV_per_formula_unit": {"r²SCAN+rVV10": 244.8, "r²SCAN": 256.0, "PBEsol": 205.7, "LDA": 198.8, "HSE06": 245.2}, "polarisation_uC_per_cm2": {"r²SCAN+rVV10": 111.5, "r²SCAN": 112.2, "PBEsol": 110.0, "LDA": 110.4}, "steepest_slope_as_a_field_there_and_back_MV_per_cm": {"r²SCAN+rVV10": [22.8, 22.9], "r²SCAN": [23.1, 23.3], "PBEsol": [19.7, 19.8], "LDA": [19.7, 19.8]}, "reversed_state's_energy_meV_per_formula_unit": {"r²SCAN+rVV10": 2.0, "r²SCAN": 2.0, "PBEsol": 2.0, "LDA": 2.3}, "r²SCAN+rVV10": {"anions'_mean_travel_against_the_cations_A": 1.069, "effective_charge_of_an_anion_over_that_travel_e": -3.02, "images": {"charge_switched_uC_per_cm2": [0.0, 7.4, 17.8, 31.8, 51.8, 80.0, 112.0, 143.7, 171.5, 191.8, 205.9, 215.8, 222.9], "energy_meV_per_formula_unit": [0.0, 10.6, 41.5, 87.5, 149.1, 215.6, 244.4, 216.0, 150.8, 88.3, 41.9, 12.3, 2.0], "largest_force_left_eV_per_A": 0.03}}, "top": {"r²SCAN+rVV10": {"a_A": 3.266, "c_A": 4.523, "c_over_a": 1.385, "mean_u": 0.5007, "least_and_most_buckling_of_a_column_A": [-0.01, 0.0], "volume_per_cation_site_A3": 20.89, "by_element": {"Al": {"coordination": 3.5, "bond_A": 1.859, "bader_charge_e": 2.52}, "Sc": {"coordination": 4.3, "bond_A": 2.044, "bader_charge_e": 1.86}, "Ga": {"coordination": 3.3, "bond_A": 1.876, "bader_charge_e": 1.68}, "N": {"coordination": 3.6, "bond_A": 1.91, "bader_charge_e": -2.23}}, "mean_stress_in_the_plane_GPa": -25.1}, "gap_eV": {"r²SCAN+rVV10": 1.87, "HSE06": 2.64}}}}, "lowest_free_path_found": {"search": "PET-MAD relaxed 10 paths, towards 1 reversed state. The one that was kept, by its r²SCAN+rVV10 top, began as the route by the layered hexagonal structure, taken by single columns. It has 20 high summits in PET-MAD, of which r²SCAN+rVV10 refined 1.", "barrier_meV_per_formula_unit": {"r²SCAN+rVV10": 67.6, "r²SCAN": 64.9, "PBEsol": 65.0, "LDA": 66.5, "HSE06": 63.9}, "r²SCAN+rVV10": {"barrier_eV_per_cell": 3.24, "barrier_over_the_lowest_uniform_one": 0.28, "columns_at_the_top": {"under a fifth of the way": 13, "on their way": 1, "over four fifths of the way": 10}}, "top": {"r²SCAN+rVV10": {"a_A": 3.266, "c_A": 5.06, "c_over_a": 1.549, "mean_u": 0.4871, "least_and_most_buckling_of_a_column_A": [-0.63, 0.64], "volume_per_cation_site_A3": 23.37, "by_element": {"Al": {"coordination": 3.9, "bond_A": 1.895, "bader_charge_e": 2.5}, "Sc": {"coordination": 4.0, "bond_A": 2.076, "bader_charge_e": 1.89}, "Ga": {"coordination": 3.9, "bond_A": 1.942, "bader_charge_e": 1.64}, "N": {"coordination": 3.7, "bond_A": 1.941, "bader_charge_e": -2.22}}, "mean_stress_in_the_plane_GPa": -2.0}, "gap_eV": {"r²SCAN+rVV10": 3.41, "HSE06": 4.23}}}, "changes": {"from": "Al0.67Sc0.33N with Ga on 8.33% of the cation sites, stress-free", "the barrier to uniform reversal by the layered hexagonal structure, in meV per formula unit": {"r²SCAN+rVV10": 147.2, "r²SCAN": 148.4, "PBEsol": 137.5, "LDA": 137.1, "HSE06": 147.9, "methods_agree_on_the_sign": "yes"}, "the barrier on the lowest free path found, in meV per formula unit": {"r²SCAN+rVV10": 2.0, "r²SCAN": 1.4, "PBEsol": 2.9, "LDA": 4.0, "HSE06": 1.6, "methods_agree_on_the_sign": "too close to tell"}, "the polarisation that reverses by the layered hexagonal structure, in μC/cm²": {"r²SCAN+rVV10": -0.1, "r²SCAN": -0.1, "PBEsol": -0.2, "LDA": -0.2, "methods_agree_on_the_sign": "too close to tell"}}, "r²SCAN+rVV10_structure_at_the_top_by_the_layered_hexagonal_structure": {"cell_A": [[9.798, 0.0, 0.0], [0.0, 11.314, 0.0], [0.0, 0.0, 9.046]], "fractional_positions": {"Al": "0.0003 0.0152 0.9713; 0.1615 0.2488 0.9741; 0.9979 0.1622 0.2335; 0.9937 0.0059 0.4746; 0.1589 0.2480 0.4723; 0.9926 0.1685 0.7130; 0.1624 0.9270 0.2272; 0.9903 0.4993 0.4735; 0.9935 0.6695 0.7181; 0.1601 0.9226 0.7182; 0.3322 0.1656 0.2252; 0.5008 0.4071 0.2325; 0.5056 0.2459 0.4758; 0.3342 0.4965 0.9737; 0.5026 0.7412 0.9678; 0.5045 0.9189 0.2285; 0.5093 0.7499 0.4785; 0.5079 0.9137 0.7184; 0.8349 0.2462 0.9765; 0.6670 0.1610 0.2311; 0.6722 0.9982 0.4749; 0.8298 0.2471 0.4710; 0.6724 0.1614 0.7188; 0.8375 0.9251 0.2281; 0.6716 0.4998 0.4733; 0.8311 0.7547 0.4759; 0.6763 0.6702 0.7171; 0.8380 0.9214 0.7176", "Sc": "0.1631 0.4106 0.2250; 0.9983 0.4958 0.9656; 0.1651 0.7575 0.9716; 0.1572 0.7539 0.4722; 0.3352 0.9963 0.9740; 0.5029 0.2507 0.9787; 0.3387 0.0003 0.4727; 0.3283 0.1682 0.7229; 0.5106 0.4164 0.7220; 0.3370 0.6667 0.2240; 0.3330 0.4919 0.4755; 0.3345 0.6705 0.7224; 0.6694 0.9980 0.9727; 0.8288 0.4101 0.2266; 0.8322 0.7578 0.9693; 0.6697 0.6668 0.2281", "Ga": "0.1580 0.4150 0.7180; 0.9983 0.6758 0.2211; 0.8339 0.4121 0.7187; 0.6660 0.4990 0.9763", "N": "0.9988 0.0035 0.2284; 0.1638 0.2326 0.2293; 0.9945 0.1677 0.4746; 0.1472 0.4107 0.4665; 0.9989 0.0068 0.7181; 0.1487 0.2521 0.7181; 0.9986 0.1748 0.9726; 0.1779 0.4092 0.9785; 0.9953 0.5134 0.2222; 0.1609 0.7638 0.2236; 0.9830 0.6606 0.4855; 0.1541 0.9294 0.4719; 0.9960 0.5033 0.7190; 0.1531 0.7599 0.7203; 0.9988 0.6667 0.9552; 0.1527 0.9309 0.9742; 0.3374 0.0002 0.2263; 0.5008 0.2429 0.2290; 0.3325 0.1807 0.4752; 0.5154 0.4071 0.4783; 0.3358 0.9860 0.7214; 0.5137 0.2402 0.7247; 0.3215 0.1714 0.9736; 0.4985 0.4250 0.9758; 0.3435 0.4891 0.2298; 0.5028 0.7616 0.2278; 0.3433 0.6724 0.4747; 0.5168 0.9111 0.4771; 0.3248 0.4930 0.7202; 0.5168 0.7519 0.7189; 0.3415 0.6587 0.9721; 0.5027 0.8985 0.9704; 0.6681 0.9985 0.2286; 0.8325 0.2331 0.2315; 0.6669 0.1614 0.4722; 0.8323 0.4113 0.4696; 0.6710 0.9990 0.7196; 0.8302 0.2462 0.7163; 0.6784 0.1693 0.9779; 0.8219 0.4056 0.9764; 0.6535 0.4921 0.2392; 0.8408 0.7653 0.2272; 0.6715 0.6666 0.4736; 0.8356 0.9190 0.4761; 0.6824 0.5107 0.7106; 0.8334 0.7582 0.7189; 0.6612 0.6611 0.9715; 0.8497 0.9299 0.9706"}}, "run_times": ["one route's r²SCAN+rVV10 relaxations and elastic bands in our DFT code, with starts and steps from PET-MAD (96 atoms): 1,365 s on 8 vCPUs (Intel Xeon).", "a search for paths with PET-MAD, and its r²SCAN+rVV10 saddles in our DFT code, 2 runs (96 atoms): 2,397 to 7,303 s each on 16 vCPUs (AMD EPYC, Intel Xeon).", "r²SCAN+rVV10 single points in our DFT code, with a search for lower electronic states and Bader charges (96 atoms): 361 s on 8 vCPUs (AMD EPYC).", "the phases, bands and saddle relaxed again in r²SCAN, in our DFT code, with steps from PET-MAD (96 atoms): 650 s on 8 vCPUs (AMD EPYC).", "r²SCAN single points in our DFT code, with a search for lower electronic states (96 atoms): 880 s on 8 vCPUs (Intel Xeon).", "the phases, bands and saddle relaxed again in PBEsol, in our DFT code, with steps from PET-MAD (96 atoms): 1,286 s on 8 vCPUs (Intel Xeon).", "PBEsol single points in our DFT code, with a search for lower electronic states (96 atoms): 54 s on 8 vCPUs (AMD EPYC).", "the phases, bands and saddle relaxed again in LDA, in our DFT code, with steps from PET-MAD (96 atoms): 1,352 s on 8 vCPUs (Intel Xeon).", "LDA single points in our DFT code, with a search for lower electronic states (96 atoms): 148 s on 8 vCPUs (Intel Xeon).", "HSE06 single points in our DFT code, with a search for lower electronic states (96 atoms): 708 s on 16 vCPUs (AMD EPYC).", "r²SCAN+rVV10 single points in our DFT code, with a search for lower electronic states and Berry phases (96 atoms): 336 s on 8 vCPUs (AMD EPYC).", "r²SCAN single points in our DFT code, with a search for lower electronic states and Berry phases (96 atoms): 357 s on 8 vCPUs (AMD EPYC).", "PBEsol single points in our DFT code, with a search for lower electronic states and Berry phases (96 atoms): 342 s on 8 vCPUs (Intel Xeon).", "LDA single points in our DFT code, with a search for lower electronic states and Berry phases (96 atoms): 200 s on 8 vCPUs (Intel Xeon)."]}